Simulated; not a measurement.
{"formula": "PdSe2Cl6", "space_group": "C2/c", "property": "electric field gradients and quadrupole couplings", "method": {"name": "r²SCAN+rVV10", "program": "dft", "known_error": "In our tests on 74 crystals, 83 quadrupole couplings of various elements lay typically 10% from the measured ones, and within 25% four times in five, though small ones can be far off."}, "notes": ["The gradients are for atoms at rest. Vzz is the tensor's principal value of largest size. A coupling is the size of eQVzz/h, for the isotope's tabulated quadrupole moment Q (Stone, IAEA, INDC(NDS)-0833, 2021). A site's number counts its element's sites in the structure's order."], "caution": "The crystal's structure or ground state is in some doubt; see the notes after the results.", "structure": {"cell": {"a": 16.461, "b": 8.273, "c": 7.043, "beta": 99.9}, "sites": [["Pd", "4e", 0, 0.1726, 0.25], ["Se", "8f", 0.1063, 0.1763, 0.0535], ["Cl", "8f", 0.0812, 0.1717, 0.5533], ["Cl", "8f", 0.1075, 0.4397, 0.0195], ["Cl", "8f", 0.2234, 0.1458, 0.2434]], "relaxed_in": "r²SCAN+rVV10", "starting_structure": "a measured one from the Crystallography Open Database"}, "values": {"sites": {"Pd": {"Vzz_1e21_V_per_m2": null}, "Se": {"Vzz_1e21_V_per_m2": -64.9, "asymmetry": 0.24}, "Cl1": {"Vzz_1e21_V_per_m2": 15.8, "asymmetry": 0.47, "Vzz_axis": "towards a neighbouring Pd", "isotope": "35Cl", "quadrupole_coupling_size_MHz": 31.1, "highest_NQR_line_MHz": 16.1}, "Cl2": {"Vzz_1e21_V_per_m2": 34.5, "asymmetry": 0.13, "Vzz_axis": "towards a neighbouring Se", "isotope": "35Cl", "quadrupole_coupling_size_MHz": 68.1, "highest_NQR_line_MHz": 34.1}, "Cl3": {"Vzz_1e21_V_per_m2": 36.5, "asymmetry": 0.1, "Vzz_axis": "towards a neighbouring Se", "isotope": "35Cl", "quadrupole_coupling_size_MHz": 72.1, "highest_NQR_line_MHz": 36.1}}}, "ground_state": {"method": "r²SCAN+rVV10", "program": "dft", "energy_above_hull_meV_per_atom": 11, "magnetic_order": "none"}, "notes_on_the_results": {"notes": ["In 10²¹ V/m², Vzz comes out as −11.0 (asymmetry 0.70) at Pd. That isn't given as a value, since it's what is left of large parts that cancel, on which our codes have disagreed.", "By Löwdin's projections, Cl1's p orbital along the axis of Vzz holds 1.65 electrons, and the two across it 1.90 each on average; Cl2's p orbital along the axis of Vzz holds 1.33 electrons, and the two across it 1.94 each on average; Cl3's p orbital along the axis of Vzz holds 1.30 electrons, and the two across it 1.94 each on average. These counts move charge from anions to cations, so they compare only between sites with like neighbours, and to about 0.03 electron. In our tests such counts followed large changes of a gradient, but not always those of about 10%.", "The remaining notes are on the crystal's structure and ground state.", "In our tests on crystals of molecules, so narrow a gap in r²SCAN+rVV10 was typically 25 to 40% narrower than HSE06's."]}, "run_times": {"this_property": ["r²SCAN+rVV10 single point with electric field gradients (18 atoms, 90 k-points): 14 s on 16 vCPUs (AMD EPYC).", "r²SCAN+rVV10 single point (18 atoms, 90 k-points): 24 s on 16 vCPUs (AMD EPYC).", "Together these used 10 vCPU-minutes."]}}